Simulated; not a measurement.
{"material": "amorphous Si₄₇B₂₈Al₂₅ oxynitride with 47% N", "family": "silicate glasses and oxynitrides", "design": {"base": "Si", "second": "B", "second_percent": 28, "third": "Al", "third_percent": 25, "fourth": null, "fourth_percent": 0, "nitrogen": 47}, "nominal_atomic_percent": {"Al": 10.4, "B": 11.64, "N": 27.46, "O": 30.96, "Si": 19.54}, "method": "One cell of this glass, which learned potentials quenched from the melt and DFT then relaxed. One cell's values scatter about the glass's. Springs kept the hot anions from pairing. So fast a quench leaves more disorder than a real glass has, and the composition may really crystallise or unmix. VASP then calculated the cells in r²SCAN+rVV10 at one k-point, without spin. A cell counts as relaxed if no force is over 0.15 eV/Å. A learned potential proposes how the ions follow a strain or a field, and directions in which it slides are pinned. That can leave one cell's modulus a fifth too high. The moduli are Voigt's averages, an upper bound. Neighbours are counted within 1.32 times the cation's usual distance to its three nearest anions, and their means are over the cations. The mean bond length averages each kind of bond's median. The formation energy is from the elements' crystals and molecules, whose runs had their own cutoff and k-meshes, with no correction. The electrons' responses are plain r²SCAN's. The spectrum is of independent electrons on a finer mesh, with the empty bands raised by HSE06's shift. Tauc's line is fitted where α is 30,000 to 200,000 per cm, and no gap is given where it ends well below the cells' lowest transitions. The index is at 633 nm, from ε∞ in a finite field, with that spectrum's dispersion.", "check_against_measurements": {"summary": "Against measurements on dense films and bulk glasses of oxides and oxynitrides, this method's mean error, and its root-mean-square error in a change, were: density 1% low and 5% (45 cases); Young's modulus 18% low and 21% (29 cases); index 1% high and 3% (34 cases); dielectric constant κ 3% low and 37% (76 cases); Tauc gap 13% low and 23% (31 cases, and 1 with no value). Over amorphous materials of all sorts, they were 1% high and 2% for 50 bond lengths, and 1% high and 13% for 53 coordination numbers. No formation energy or thermal conductivity was compared.", "properties": {"density": {"bar": "met", "least_change_taken_as_resolved": "12%"}, "Young's modulus": {"bar": "missed, with an error in a change of 21% (23% among films), against a bar of 11% and 64% for predicting no change", "least_change_taken_as_resolved": "26%"}, "refractive index": {"bar": "missed, with an error in a change of 4.1% among films, against a bar of 3.5% and 19% for predicting no change", "least_change_taken_as_resolved": "7%"}, "dielectric constant κ": {"bar": "missed, with an error in a change of 37% (45% among films), against a bar of 15% and 90% for predicting no change", "least_change_taken_as_resolved": "45%"}, "Tauc gap": {"bar": "missed, with an error in a change of 23%, against a bar of 9% and 39% for predicting no change", "least_change_taken_as_resolved": "26%"}, "mean bond length": {"bar": "missed, with an error in a change of 2.7% among films, against a bar of 2% and 22% for predicting no change", "least_change_taken_as_resolved": "4%"}, "mean coordination number": {"bar": "missed, with an error in a change of 13% (15% among films), against a bar of 10% and 69% for predicting no change", "least_change_taken_as_resolved": "17%"}}}, "caution": "Some of these results are doubtful; see the notes after them.", "atoms_in_the_cell": {"Al": 11, "B": 12, "N": 27, "O": 32, "Si": 19}, "density_g_per_cm3": 2.675, "youngs_modulus_gpa": 138.387, "mean_coordination": 3.833, "mean_bond_length_angstrom": 1.681, "formation_energy_ev_per_atom": -2.025, "static_dielectric_constant": 6.911, "refractive_index": 1.757, "tauc_gap_ev": 5.207, "bulk_modulus_gpa": 85.61, "shear_modulus_gpa": 56.228, "electronic_dielectric_constant": 3.025, "hse06_gap_between_levels_at_gamma_ev": 4.967, "failures": [], "structure_from_the_learned_potential": {"cubic_cell_side_angstrom": 10.484, "positions_angstrom": {"Al": [[6.001, 2.858, 7.958], [4.86, 8.663, 8.004], [9.492, 9.533, 5.725], [6.663, 5.035, 10.445], [2.402, 9.236, 10.073], [9.417, 2.061, 3.916], [7.778, 2.19, 9.859], [2.812, 2.832, 8.469], [7.322, 4.191, 5.872], [4.089, 5.292, 1.553], [6.942, 0.789, 2.235]], "B": [[3.922, 4.804, 4.468], [9.911, 4.946, 3.232], [2.845, 4.709, 6.69], [6.662, 2.853, 3.579], [2.438, 0.333, 2.084], [1.589, 8.547, 2.663], [1.884, 1.454, 0.038], [0.188, 2.13, 8.921], [8.708, 3.49, 1.604], [9.557, 5.316, 0.363], [1.568, 6.103, 3.105], [1.446, 7.933, 5.092]], "N": [[6.662, 8.824, 8.28], [0.492, 1.86, 10.292], [0.152, 6.0, 0.21], [1.153, 2.216, 7.862], [9.844, 2.56, 5.749], [8.752, 0.146, 7.03], [1.444, 7.489, 3.689], [7.47, 1.722, 4.044], [4.401, 1.744, 7.988], [3.289, 1.382, 2.608], [6.706, 0.98, 8.884], [1.798, 1.551, 5.013], [4.453, 6.908, 7.945], [0.993, 9.305, 5.61], [3.683, 9.613, 6.801], [6.646, 4.142, 4.154], [2.412, 5.944, 1.93], [6.152, 0.109, 6.323], [2.21, 0.204, 0.682], [4.592, 1.475, 5.087], [1.829, 9.899, 3.058], [3.008, 4.645, 8.147], [9.27, 3.69, 2.89], [8.673, 8.018, 5.113], [3.86, 5.285, 5.802], [8.472, 4.528, 0.571], [8.403, 2.059, 1.124]], "O": [[6.043, 5.266, 1.641], [3.912, 3.636, 1.327], [8.79, 8.502, 2.393], [2.021, 7.401, 6.223], [6.409, 6.772, 6.127], [2.552, 7.058, 9.856], [7.001, 6.297, 9.345], [8.561, 8.175, 10.204], [1.554, 8.258, 1.258], [0.11, 1.519, 2.568], [8.552, 5.363, 6.0], [9.785, 10.193, 0.723], [5.885, 2.387, 2.46], [5.936, 4.481, 7.085], [9.218, 6.108, 3.151], [3.418, 3.633, 4.03], [9.252, 2.278, 8.596], [0.78, 5.053, 3.535], [9.863, 0.23, 4.427], [4.254, 9.727, 9.452], [4.55, 5.613, 3.478], [6.861, 6.935, 3.469], [1.835, 4.009, 6.078], [2.87, 2.224, 10.061], [7.442, 2.658, 6.814], [1.635, 9.129, 8.488], [6.541, 3.462, 9.553], [4.554, 5.566, 10.299], [8.714, 7.37, 7.674], [6.04, 10.235, 3.4], [5.092, 1.273, 0.475], [7.202, 10.064, 1.019]], "Si": [[7.183, 10.297, 7.653], [3.611, 5.979, 9.053], [2.124, 8.948, 6.965], [5.161, 5.944, 6.761], [8.414, 7.446, 3.533], [4.395, 2.207, 1.613], [1.569, 6.655, 0.67], [9.992, 1.264, 1.108], [0.993, 2.615, 6.192], [6.203, 5.503, 3.235], [5.037, 0.736, 9.432], [4.493, 0.601, 6.563], [3.248, 2.02, 4.201], [8.533, 9.198, 0.95], [6.148, 0.664, 4.707], [1.039, 0.118, 4.405], [8.095, 6.885, 6.25], [8.895, 1.847, 6.946], [7.703, 7.659, 8.938]]}}, "structure_relaxed_by_dft": {"cubic_cell_side_angstrom": 10.473, "positions_angstrom": {"Al": [[6.001, 2.846, 7.952], [4.859, 8.665, 8.003], [9.488, 9.52, 5.727], [6.641, 5.035, 10.43], [2.371, 9.175, 10.075], [9.404, 2.05, 3.916], [7.772, 2.207, 9.848], [2.817, 2.83, 8.466], [7.316, 4.19, 5.875], [4.084, 5.297, 1.559], [6.918, 0.79, 2.212]], "B": [[3.915, 4.808, 4.465], [9.896, 4.936, 3.236], [2.846, 4.717, 6.692], [6.646, 2.853, 3.588], [2.43, 0.319, 2.071], [1.582, 8.528, 2.673], [1.888, 1.43, 0.032], [0.197, 2.134, 8.918], [8.702, 3.489, 1.607], [9.547, 5.306, 0.336], [1.562, 6.083, 3.12], [1.436, 7.91, 5.096]], "N": [[6.664, 8.819, 8.27], [0.502, 1.873, 10.289], [0.151, 5.996, 0.155], [1.158, 2.208, 7.859], [9.836, 2.566, 5.746], [8.748, 0.147, 7.025], [1.445, 7.47, 3.699], [7.457, 1.721, 4.04], [4.395, 1.743, 7.97], [3.263, 1.392, 2.585], [6.696, 1.0, 8.867], [1.792, 1.551, 5.011], [4.443, 6.916, 7.93], [0.993, 9.297, 5.608], [3.681, 9.599, 6.79], [6.615, 4.143, 4.168], [2.392, 5.916, 1.931], [6.142, 0.12, 6.316], [2.186, 0.174, 0.673], [4.575, 1.46, 5.062], [1.836, 9.878, 3.059], [3.016, 4.649, 8.151], [9.247, 3.688, 2.897], [8.686, 8.001, 5.105], [3.857, 5.292, 5.796], [8.469, 4.512, 0.558], [8.386, 2.053, 1.129]], "O": [[6.053, 5.254, 1.641], [3.936, 3.645, 1.287], [8.785, 8.512, 2.393], [2.006, 7.381, 6.238], [6.427, 6.751, 6.128], [2.559, 7.081, 9.865], [6.994, 6.287, 9.323], [8.559, 8.155, 10.199], [1.532, 8.233, 1.267], [0.114, 1.512, 2.57], [8.568, 5.346, 5.994], [9.777, 10.187, 0.714], [5.866, 2.385, 2.464], [5.924, 4.47, 7.084], [9.233, 6.117, 3.112], [3.412, 3.638, 4.017], [9.244, 2.277, 8.591], [0.775, 5.034, 3.557], [9.846, 0.226, 4.423], [4.259, 9.716, 9.445], [4.539, 5.622, 3.466], [6.864, 6.93, 3.465], [1.839, 4.003, 6.084], [2.889, 2.192, 10.051], [7.44, 2.661, 6.813], [1.622, 9.129, 8.478], [6.516, 3.466, 9.551], [4.56, 5.602, 10.301], [8.724, 7.367, 7.67], [6.032, 10.213, 3.384], [5.105, 1.263, 0.487], [7.187, 10.05, 1.0]], "Si": [[7.178, 10.292, 7.645], [3.614, 5.993, 9.048], [2.122, 8.939, 6.959], [5.161, 5.94, 6.757], [8.42, 7.441, 3.522], [4.383, 2.211, 1.602], [1.553, 6.636, 0.676], [9.983, 1.269, 1.105], [0.992, 2.613, 6.189], [6.197, 5.502, 3.233], [5.028, 0.742, 9.425], [4.477, 0.605, 6.548], [3.234, 2.025, 4.184], [8.527, 9.191, 0.943], [6.136, 0.656, 4.694], [1.037, 0.12, 4.391], [8.114, 6.87, 6.245], [8.894, 1.849, 6.94], [7.701, 7.651, 8.926]]}}, "notes_on_the_results": {"known_limit": "Over the 6 cells of amorphous Si₄₇B₂₈Al₂₅ oxynitride with 47% N, 8 of the 71 B atoms have only two neighbours. The learned potential's fast quench often leaves such atoms, so boron's coordination here, and the properties that depend on it, needn't be a real glass's."}, "run_times": ["melt and quench on the learned potential PET-MAD-S 1.6 (with VASP's single points, to correct its pressure), 6 runs (101 atoms): 3,057 to 6,834 s each on 4 vCPUs (AMD EPYC, Intel Xeon).", "r²SCAN+rVV10 relaxation in VASP, 6 runs (101 atoms): 217 to 461 s each on 16 vCPUs (AMD EPYC, Intel Xeon).", "r²SCAN response to a field in VASP, 4 runs (101 atoms): 472 to 1,272 s each on 16 vCPUs (AMD EPYC, Intel Xeon).", "r²SCAN+rVV10 force constants in VASP, 4 runs (101 atoms): 513 to 750 s each on 16 vCPUs (AMD EPYC, Intel Xeon).", "r²SCAN+rVV10 elastic constants in VASP, 6 runs (101 atoms): 491 to 805 s each on 16 vCPUs (AMD EPYC, Intel Xeon).", "HSE06 levels in VASP, 4 runs (101 atoms): 95 to 109 s each on 16 vCPUs (AMD EPYC).", "r²SCAN optical spectrum in VASP, 4 runs (101 atoms): 329 to 607 s each on 16 vCPUs (AMD EPYC, Intel Xeon)."]}